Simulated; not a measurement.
{"formula": "NiV2F12", "space_group": "P-1", "property": "band gap and magnetic moments under pressure", "method": {"name": "r²SCAN+U+rVV10 (U = 2.4 eV on Ni and 1 eV on V), from cells of slightly less and more volume with the shape and atoms relaxed, at 0 K", "program": "dft", "known_error": "In our tests of r²SCAN on nine mostly stiff crystals without moments, the gap's dE/d ln V was on average 1.0 eV from the measured one and its dE/dP 7 meV per GPa, though a soft crystal's error per GPa can be many times that, and those tests say nothing of a magnet's slopes."}, "notes": ["Its molecules, chains or layers are only weakly bound to one another, so the modulus, and any slope per GPa, is rough.", "The remaining notes are on the crystal's structure and ground state.", "In our tests on five chlorides and bromides, the gap in r²SCAN with a U was up to 1.5 eV too narrow. We have tested no fluoride, whose gap may be several eV too narrow.", "r²SCAN+U+rVV10 can choose the wrong magnetic order, or give one to a crystal that really has none."], "caution": "Some of these results are doubtful; see the notes after them.", "structure": {"cell": {"a": 4.797, "b": 5.169, "c": 8.438, "alpha": 74.38, "beta": 89.78, "gamma": 62.85}, "sites": [["Ni", "1a", 0, 0, 0], ["V", "2i", 0.2608, 0.5115, 0.7359], ["F", "2i", 0.0232, 0.2707, 0.4344], ["F", "2i", 0.0032, 0.7342, 0.8672], ["F", "2i", 0.0698, 0.2659, 0.802], ["F", "2i", 0.438, 0.7404, 0.7078], ["F", "2i", 0.4629, 0.7383, 0.066], ["F", "2i", 0.4816, 0.7331, 0.3627]], "relaxed_in": "r²SCAN+U+rVV10 (U = 2.4 eV on Ni and 1 eV on V)", "starting_structure": "a guess, made by putting other elements into another crystal's structure, and relaxing or resizing it with learned potentials"}, "values": {"gap_slope_with_pressure_meV_per_GPa": -26.2, "gap_slope_with_log_volume_eV": 0.68, "least_direct_gap_slope_with_log_volume_eV": 0.75, "log_moment_slope_with_log_volume": -0.01, "hydrostatic_bulk_modulus_GPa": 25.9}, "ground_state": {"method": "r²SCAN+U+rVV10", "program": "dft", "energy_above_hull_meV_per_atom": 0, "band_gap_eV": 2.42, "magnetic_order": "ferromagnetic", "kind_of_order_is_decided_in_this_method": false}, "notes_on_the_results": {"notes": ["With 2% less and more volume (steps of 0.02 in ln V), and the shape and atoms relaxed, in the same magnetic order, the pressure changes by +0.57 and −0.47 GPa, which is a bulk modulus of 25.9 GPa. Each 1% of volume changes a by 0.37%, b by 0.19% and c by 0.47%, and the angles too.", "The r²SCAN+U+rVV10 gap changes by −13 meV when squeezed and by +14 meV when stretched, so dE/d ln V is 0.68 eV and dE/dP is −26.2 meV per GPa.", "The least direct gap changes by −15 meV when squeezed and by +15 meV when stretched, so its dE/d ln V is 0.75 eV and its dE/dP is −28.7 meV per GPa.", "The integral of the spin density's size, which is 0.14 μB per atom, changes by +0.02% when squeezed and by −0.01% when stretched, so d ln m/d ln V is −0.01. The net moment doesn't change.", "A slope of under 1 eV in the volume is within the method's error, so even its sign is unsure.", "The remaining notes are on the crystal's structure and ground state.", "The magnetic order is undecided, since the lowest states are too close to rank with confidence."]}, "run_times": {"this_property": ["r²SCAN+U+rVV10 relaxation in a fixed cell, 11 runs (15 atoms, 224 k-points, spin-polarised): from 26 s (1 step) to 74 s (6 steps) on 16 vCPUs (AMD EPYC), summing to 8.9 min.", "r²SCAN+U+rVV10 single point with band energies, 3 runs (15 atoms, 224 k-points, bands at 88 k-points, spin-polarised): 21 to 23 s each on 16 vCPUs (AMD EPYC), summing to 65 s.", "Together these used 2.7 vCPU-hours."]}}